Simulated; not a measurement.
{"formula": "ZnMo2O7", "space_group": "P2_1", "property": "Bader charges", "method": {"name": "r²SCAN, with Bader's analysis of the density", "program": "our DFT code", "known_error": "In our tests on over 100 crystals, our DFT code's and VASP's mean charges of an element differed by 0.01 e in the median, and by about 0.3 e at most, in perchlorates, where our DFT code's match a calculation with all the electrons."}, "notes": ["Sites are numbered by element in the order of the structure's list, and are given only where an element's atoms differ by 0.05 e or more.", "A Bader charge is not an oxidation state: in a salt it's usually smaller, and in an alloy it also counts how the atoms share the space.", "Our own script averages the atoms' charges, and gives any maximum of the density on a bond between two like atoms of a non-metal or metalloid to those atoms.", "The remaining notes are on the crystal's structure and ground state.", "In a wide-gap oxide of Ti, V, Nb, Ta, Mo or W, the gap in r²SCAN is typically 0 to 15% below the measured edge of absorption, by our tests."], "caution": "The crystal's structure or ground state is in some doubt; see the notes after the results.", "values": {"mean_charges_e": {"Zn": 1.43, "Mo": 2.76, "O": -0.99}, "charges_of_unlike_sites_e": {"O1": -1.05, "O2": -1.01, "O3": -0.83, "O4": -1.02, "O5": -1.09, "O6": -0.92, "O7": -1.01}, "mean_basin_volumes_Å3": {"Zn": 10.9, "Mo": 10.6, "O": 16.7}}, "structure": {"cell": {"a": 5.778, "b": 6.859, "c": 8.021, "beta": 109.59}, "sites": [["Zn", "2a", -0.1157, 0, 0.1164], ["Mo", "2a", 0.0175, 0.5234, 0.289], ["Mo", "2a", 0.5367, 0.4662, 0.714], ["O", "2a", 0.02, 0.4342, 0.0816], ["O", "2a", 0.1997, 0.0982, 0.2811], ["O", "2a", 0.1888, 0.8834, 0.6582], ["O", "2a", 0.1098, 0.2589, 0.7372], ["O", "2a", 0.304, 0.491, 0.4921], ["O", "2a", 0.3637, 0.7299, 0.2418], ["O", "2a", 0.4374, 0.5592, 0.8848]], "relaxed_in": "r²SCAN", "starting_structure": "a calculated one from the Materials Project"}, "ground_state": {"method": "r²SCAN", "program": "our DFT code", "energy_above_hull_meV_per_atom": 70, "magnetic_order": "none"}, "notes_on_the_results": {"notes": ["The remaining notes are on the crystal's structure and ground state.", "The crystal's relaxation moved far from the starting structure."]}, "run_times": {"this_property": ["Our DFT code, r²SCAN single point with Bader charges (20 atoms, 150 k-points): 26 s on 16 vCPUs (AMD EPYC)."]}}